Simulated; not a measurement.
{"formula": "NiP2O7", "space_group": "P-1", "property": "orbital make-up of the electronic states", "method": {"name": "r²SCAN+U (U = 2.4 eV on Ni), with Löwdin's projections of the states", "program": "our DFT code", "known_error": "In our tests on eleven compounds of Cr to Ni, VASP's U, which acts on other orbitals than our DFT code's, gave the d states 1 to 9 points more of the valence edge, in one made the lowest empty state another band's, and moved the d states' centre up by up to 0.4 eV and the anion's p down by up to 0.6 in the five where those were compared, while another choice of orbitals often changes a share by 10 to 60% of itself."}, "notes": ["Our DFT code projects the states on free atoms' orbitals, made orthogonal by Löwdin's method, and our own script averages over energy, so counts and shares are approximate.", "A shell's centre is the mean energy of the middle 80% of its filled states, over all its element's atoms, and its marks are the means around their 10% and 90% points. Its count includes its share of the bonds, so a formally empty shell has one too.", "What a shell has below the lowest energy that is counted, as in the 2s bands of N, O and F, is left out, so its count can be short.", "Energies are from the valence-band top, and states are counted down to −12 eV. A shell may have gaps between its marks, so its centre is a mean and needn't be a level. Weight in a distant band can pull a mark far out, and the centre too.", "The U lowers the filled states of the shell that it acts on and raises the empty ones, so these figures depend on its size.", "The shares of the highest filled and the lowest empty state are means over any states that are degenerate with them. Those within 0.3 eV can differ, since a flatter band nearby can outweigh that state.", "The rest of the states lies in shells that aren't named, such as most elements' outer s, or in no orbital, as between the atoms. Most metals' empty p shells aren't projected on, so their neighbours' counts and shares take in part of that weight.", "The remaining notes are on the crystal's structure and ground state.", "In a compound of low-spin Fe, Co or Ni without moments, the gap in r²SCAN+U can be too wide as well as too narrow."], "caution": "The crystal's structure or ground state is in some doubt; see the notes after the results.", "structure": {"cell": {"a": 4.6, "b": 6.652, "c": 7.599, "alpha": 91.2, "beta": 92.84, "gamma": 105.18}, "sites": [["Ni", "1a", 0, 0, 0], ["Ni", "1h", 0.5, 0.5, 0.5], ["P", "2i", 0.0246, 0.6388, 0.2623], ["P", "2i", 0.3908, 0.7565, 0.8115], ["O", "2i", 0.1414, 0.329, 0.5755], ["O", "2i", 0.143, 0.8339, 0.1584], ["O", "2i", 0.197, 0.532, 0.8659], ["O", "2i", 0.1949, 0.9094, 0.8152], ["O", "2i", 0.3036, 0.5589, 0.2987], ["O", "2i", 0.3443, 0.2116, 0.0535], ["O", "2i", 0.4555, 0.74, 0.6163]], "relaxed_in": "r²SCAN+U (U = 2.4 eV on Ni)", "starting_structure": "a calculated one from the Open Quantum Materials Database"}, "values": {"filled_shells": {"Ni 3d": {"electrons_per_atom": 7.9, "centre_eV": -3.99, "lower_mark_eV": -6.2, "upper_mark_eV": -1.4}, "P 3p": {"electrons_per_atom": 1.1, "centre_eV": -5.34, "lower_mark_eV": -8.6, "upper_mark_eV": -2.1}, "O 2p": {"electrons_per_atom": 4.9, "centre_eV": -3.03, "lower_mark_eV": -7.1, "upper_mark_eV": -0.6}}, "shares_within_0.3_eV_of_the_valence_band_top_percent": {"O 2p": 95, "Ni 3d": 3, "the rest": 1}, "shares_within_0.3_eV_of_the_conduction_band_bottom_percent": {"Ni 3d": 53, "O 2p": 37, "P 3p": 3, "the rest": 8}, "shares_of_the_highest_filled_state_percent": {"O 2p": 95, "Ni 3d": 3, "the rest": 1}, "shares_of_the_lowest_empty_state_percent": {"Ni 3d": 56, "O 2p": 32, "P 3p": 4, "the rest": 9}}, "ground_state": {"method": "r²SCAN+U", "program": "our DFT code", "energy_above_hull_meV_per_atom": 178, "magnetic_order": "none", "kind_of_order_is_decided_in_this_method": false}, "notes_on_the_results": {"notes": ["The remaining notes are on the crystal's structure and ground state.", "A rougher run with a net moment of 2 μB held in the primitive cell lay 101 meV per atom lower, so a state with moments probably lies lower."]}, "run_times": {"this_property": ["Our DFT code, r²SCAN+U single point with density of states (20 atoms, 140 k-points, 936-point k-mesh for the density of states): 2.4 min on 16 vCPUs (Intel Xeon)."]}}